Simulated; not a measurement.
{"formula": "In4Te3", "space_group": "Pnnm", "property": "an insulator's optical gap, which is its quasiparticle gap less the exciton's binding", "method": {"name": "G₀W₀ with the Wannier–Mott model, starting from the crystal as relaxed in r²SCAN+rVV10", "program": "dft", "as_run": ["Optical gap by G₀W₀, with the Wannier–Mott model in place of the Bethe–Salpeter equation, in the DFT code, from r²SCAN's states on its structure from r²SCAN+rVV10. Spin–orbit coupling, phonons and the ions' screening are left out."], "by_quantity": ["optical gap: G₀W₀ and the Wannier–Mott model, for the lowest exciton, which may be dark or indirect; with the binding by the Wannier–Mott model"], "in_general": "The lowest singlet exciton's binding energy is taken off G₀W₀'s gap from r²SCAN, which copper can make 1 eV too low. Spin–orbit coupling, phonons and the ions' screening are left out. The result missed 45 measured optical gaps above 3 eV by 0.4 eV on average, against HSE06's 0.8. It was 0.3 eV too high in d⁰ and f⁰ oxides under 5 eV, probably partly because our basis is incomplete, and averaged 0.3 too low above 5 eV. The DFT code calculates the quasiparticle levels and solves the equation. Our own scripts extrapolate both in k-points and basis, subtract the binding from the gap, and use the Wannier–Mott formula for an exciton that is too wide.", "caveats": ["No parameter was fitted to measurement, but r²SCAN is G₀W₀'s usual start here because it came nearest to measured gaps in tests, which may have included this crystal."]}, "notes": ["Optical gap by G₀W₀, with the Wannier–Mott model in place of the Bethe–Salpeter equation, in the DFT code, from r²SCAN's states on its structure from r²SCAN+rVV10. Spin–orbit coupling, phonons and the ions' screening are left out."], "values": {"optical_gap_by_G₀W₀_and_the_Wannier–Mott_model_in_eV": "0.56 (with the binding by the Wannier–Mott model)", "energy_of_the_lowest_direct_exciton_by_G₀W₀_and_the_Wannier–Mott_model_in_eV": 0.56, "excess_of_the_least_direct_gap_over_the_band_gap_by_G₀W₀_before_the_exciton_in_eV": 0, "binding_energy_of_the_exciton_that_the_optical_gap_counts_in_eV": "0.01 (by the Wannier–Mott model)", "band_gap_by_G₀W₀_before_the_exciton_in_eV": 0.57, "is_found_to_have_a_dark_or_weak_lowest_exciton_with_no_bright_line_within_0.4_eV_(counted_as_no_if_its_brightness_isn't_calculated)": false}, "structure": {"cell": {"a": 12.838, "b": 15.713, "c": 4.454}, "sites": [["In", "4g", 0.0257, 0.1852, 0], ["In", "4g", 0.1063, 0.4292, 0], ["In", "4g", 0.1456, 0.0375, 0], ["In", "4g", 0.1554, 0.7145, 0], ["Te", "4g", 0.3525, 0.4241, 0], ["Te", "4g", 0.3598, 0.0961, 0], ["Te", "4g", 0.3628, 0.7758, 0]], "relaxed_in": "r²SCAN+rVV10", "starting_structure": "a measured one from the Crystallography Open Database"}, "notes_on_the_results": {"notes": ["Band gap by G₀W₀: 0.57 eV, direct, at Γ.", "The bands' curvature at r²SCAN's least direct gap suggests an exciton with a radius of 44 Å, too wide for the equation's k-meshes, so the equation wasn't tried. The Wannier–Mott model stands in, with r²SCAN's masses and an electronic permittivity of 17.01 by perturbation theory. It gives a binding energy of 0.01 eV. The exciton's brightness isn't calculated.", "Optical gap: 0.56 eV, with a numerical error of about 0.06 eV.", "Spin–orbit coupling narrows r²SCAN's gap by 0.03 eV, which isn't included."], "on_the_method": {"caveats": ["The bands' curvature at r²SCAN's least direct gap suggests an exciton with a radius of 44 Å, too wide for the equation's k-meshes, so the equation wasn't tried. The Wannier–Mott model stands in, with r²SCAN's masses and an electronic permittivity of 17.01 by perturbation theory. It gives a binding energy of 0.01 eV."], "uncertainty_of_the_calculation": {"optical gap": "0.06 eV"}}}, "run_times": {"this_calculation": ["G₀W₀@r²SCAN quasiparticle energies with their ground state, 3 runs (28 atoms): from 34 s (2 k-points, 2,240 bands, 100 eV screening cutoff) to 1.7 min (2 k-points, 2,459 bands, 105 eV screening cutoff) on 16 vCPUs, summing to 3.6 min.", "G₀W₀@r²SCAN quasiparticle energies with their ground state, 4 runs (28 atoms): from 95 s (8 k-points, 2,240 bands, 100 eV screening cutoff) to 9.6 min (2 k-points, 8,818 bands, 260 eV screening cutoff) on 60 vCPUs (AMD EPYC), summing to 17 min.", "r²SCAN+rVV10 single point with band energies, 2 runs (28 atoms, 24 k-points): 9 s (bands at 2 k-points) and 11 s (bands at 7 k-points) on 16 vCPUs (AMD EPYC).", "r²SCAN single point, 2 runs (28 atoms): 38 s (12 k-points) and 64 s (60 k-points) on 4 vCPUs (Intel Xeon 6975P-C).", "r²SCAN single point with band energies (28 atoms, 24 k-points, bands at 66 k-points): 4 s on one H100 GPU.", "r²SCAN single point with band energies, 2 runs (28 atoms, 24 k-points): 25 s (bands at 1 k-point) and 34 s (bands at 4 k-points) on 4 vCPUs.", "r²SCAN single point with band energies, 2 runs (28 atoms): 20 s (20 k-points, bands at 9 k-points) and 38 s (60 k-points, bands at 53 k-points) on 16 vCPUs (Intel Xeon).", "r²SCAN DFPT permittivity and Born charges with their ground state (28 atoms, 108 k-points, 720-point k-mesh for the field's response in a reduced basis): 29 min on 32 vCPUs (AMD EPYC).", "r²SCAN+SOC single point with band energies, 2 runs (28 atoms, 20 k-points): 43 s (bands at 9 k-points) and 59 s (with a search for the band edges over many further k-points) on 16 vCPUs.", "Together these used 34 vCPU-hours and 4 s of an H100."]}}